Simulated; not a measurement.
{"formula": "URuSn", "space_group": "P-62m", "property": "Mössbauer parameters", "of": {"nucleus": "99Ru"}, "method": {"name": "r²SCAN", "program": "dft", "known_error": "In our tests its isomer shifts missed 11 measured ones by 0.06 mm/s on average, of a range of 1.9."}, "notes": ["The parameters are for atoms at rest. Velocities are for the γ ray of 89.4 keV. The coupling is eQVzz, for the excited level's tabulated quadrupole moment Q of +231 mb (Stone, IAEA, INDC(NDS)-0833, 2021). A site's number counts its element's sites in the structure's order.", "The hyperfine field rests on the calculated magnetic order, leaves out its orbital and dipolar parts, which can be as large, and isn't given as a value. In our tests on two oxides, with parallel spins, it was 0.9 and 2.9 times the measured one.", "The isomer shift is against Ru metal, from the density at the nucleus by a straight line that is fitted to the measured shifts of 11 sites. Four of those are complex ions, which we calculated in salts of our own choice. We haven't compared this nucleus's calculated couplings with measured ones.", "Spin–orbit coupling is left out, which can move the gradients at and beside U and Sn. In our tests it moved some heavy elements' by next to nothing, and Bi's in Bi₂Se₃ by over half.", "The gradients are those of the magnetic state, whose order, uneven filling of the orbitals or slight distortion can give a site a gradient or an asymmetry that the structure's symmetry forbids.", "The remaining notes are on the crystal's structure and ground state.", "A partly filled 5f shell has several states in r²SCAN, and a calculation can end in one that is up to 0.1 eV per atom above the lowest, with another gap and another ranking of the magnetic orders. In our tests, r²SCAN's volumes for metals with moments on uranium ran from 4% too small to 7% too large.", "DFT can miss strong correlation in the 5f bands of uranium, so the real states at the Fermi level may be quite different.", "r²SCAN can give a metal moments that are too large, or that the real one lacks, and can choose the wrong order."], "caution": "The crystal's structure or ground state is in some doubt; see the notes after the results.", "values": {"sites": {"Ru1": {"isomer_shift_mm_per_s": -0.36, "quadrupole_coupling_mm_per_s": 0.27, "Vzz_1e21_V_per_m2": 3.51, "asymmetry": 0.78, "Vzz_axis": "along c", "contact_hyperfine_field_T": null}, "Ru2": {"isomer_shift_mm_per_s": -0.02, "quadrupole_coupling_mm_per_s": 1.27, "Vzz_1e21_V_per_m2": 16.4, "asymmetry": 0.09, "Vzz_axis": "along c", "contact_hyperfine_field_T": null}}, "mean_isomer_shift_mm_per_s": -0.13}, "structure": {"cell": {"a": 7.34, "c": 4.022}, "sites": [["U", "3f", 0.4183, 0, 0], ["Ru", "1a", 0, 0, 0], ["Ru", "2d", "1/3", "2/3", 0.5], ["Sn", "3g", 0.7489, 0, 0.5]], "relaxed_in": "r²SCAN", "starting_structure": "a calculated one from the Materials Project"}, "ground_state": {"method": "r²SCAN", "program": "dft", "energy_above_hull_meV_per_atom": 0, "magnetic_order": "antiferromagnetic"}, "notes_on_the_results": {"notes": ["At Ru1 the calculation gives a contact hyperfine field of size 8.9 T.", "At Ru2 the calculation gives a contact hyperfine field of zero.", "By Löwdin's projections, Ru1's d orbitals hold 7.51 electrons, and dxy + dx²−y² − (dxz + dyz)/2 − dz² is +0.07, with z along the axis of Vzz; Ru2's d orbitals hold 7.37 electrons, and dxy + dx²−y² − (dxz + dyz)/2 − dz² is −0.03, with z along the axis of Vzz. These counts move charge from anions to cations, so they compare only between sites with like neighbours, and to about 0.03 electron. A positive imbalance makes Vzz more positive, but uneven p orbitals, which aren't counted, often outweigh it.", "The remaining notes are on the crystal's structure and ground state.", "The ground state's moments on uranium are the spins alone, without the orbital moments that spin–orbit coupling brings. The real moments on uranium, and their order, may be quite different, and in many such metals they vanish.", "In its magnetic order, a distortion strains the crystal by up to 0.8% and shifts atoms by up to 0.04 Å, which is averaged out in the structure that is given."]}, "run_times": {"this_property": ["r²SCAN single point with electric field gradients, 2 runs (18 atoms, spin-polarised): 2.8 min (245 k-points) and 6.0 min (576 k-points) on 16 vCPUs (AMD EPYC).", "r²SCAN single point (18 atoms, 245 k-points, spin-polarised): 2.2 min on 16 vCPUs (AMD EPYC).", "Together these used 2.9 vCPU-hours."]}}